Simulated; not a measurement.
{"formula": "Pd2MnIn", "space_group": "P4/mmm", "property": "plasma frequency and Fermi velocity", "method": {"name": "r²SCAN", "program": "The DFT code and BoltzTraP2 26.3.1", "known_error": "In our tests on 28 metals, its plasma frequencies missed the measured ones by 13% in the median and were mostly too high, most of all in the magnets Fe and FeSn, at 1.7 and 2.6 times the measured."}, "notes": ["BoltzTraP2 interpolated the bands from 366 irreducible k-points. The sums over the Fermi surface are at 300 K, without spin–orbit coupling. The plasma frequency is Drude's, unscreened. All electrons are taken to have one mean free path λ, which isn't calculated. Correlations that make electrons heavier are left out.", "These are the figures of the magnetic order that is given, and can change much with that order.", "The remaining notes are on the crystal's structure and ground state.", "r²SCAN can give a metal moments that are too large, or that the real one lacks, and can choose the wrong order."], "values": {"plasma_frequency_eV": 5.7, "rms_fermi_velocity_1e5_m_per_s": 7.41, "resistivity_times_mean_free_path_1e-16_ohm_m2": 11.8, "lowest_plasma_frequency_eV": 4.94, "highest_plasma_frequency_eV": 6.04, "resistivity_times_mean_free_path_along_best_axis_1e-16_ohm_m2": 10.7, "resistivity_times_mean_free_path_along_worst_axis_1e-16_ohm_m2": 15.1}, "structure": {"cell": {"a": 4.531, "c": 3.172}, "sites": [["Pd", "2e", 0, 0.5, 0.5], ["Mn", "1a", 0, 0, 0], ["In", "1c", 0.5, 0.5, 0]], "relaxed_in": "r²SCAN", "starting_structure": "a calculated one from the Open Quantum Materials Database"}, "ground_state": {"method": "r²SCAN", "program": "dft", "energy_above_hull_meV_per_atom": 25, "magnetic_order": "antiferromagnetic"}, "notes_on_the_results": {"notes": ["The plasma frequency is 6.04 eV in the ab plane and 4.94 along c, with a root mean square of 5.70. On their own k-mesh, these sums have 0.37 states per eV and atom at the Fermi level.", "The resistivity times λ is 10.7 × 10⁻¹⁶ Ω m² in the ab plane and 15.1 along c, with a harmonic mean of 11.8.", "The remaining notes are on the crystal's structure and ground state.", "The crystal lies 25 meV per atom above another structure of this formula, one from the Materials Project in space group Fm-3m."]}, "run_times": {"this_property": ["r²SCAN single point with band energies, 5 runs (8 atoms, 640 k-points, spin-polarised): from 12 s (bands at 165 k-points) to 48 s (bands at 320 k-points) on 16 vCPUs (Intel Xeon), summing to 2.1 min.", "BoltzTraP2, band interpolation and Boltzmann transport, 3 runs (8 atoms, 12 bands): from 16 s (63 irreducible k-points) to 21 s (366 irreducible k-points) on 4 vCPUs (AMD EPYC), summing to 55 s.", "Together these used 38 vCPU-minutes."]}}